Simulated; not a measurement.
{"formula": "EuSnTeO6", "space_group": "P312", "property": "altermagnetism and spin splitting", "method": {"name": "r²SCAN", "program": "dft", "known_error": "Its classing of a given order agreed with a second analysis for all 137 antiferromagnets in our tests, so it is as sure as the calculated order and structure."}, "notes": ["These values belong to the calculated collinear order, which may well not be the real one, and another order would have others.", "The values leave out spin–orbit coupling.", "The remaining notes are on the crystal's structure and ground state.", "r²SCAN can make the volume of a compound of divalent Eu 5% too small.", "r²SCAN can choose the wrong magnetic order in a metal."], "caution": "The crystal's structure or ground state is in some doubt; see the notes after the results.", "values": {"is_altermagnet": false, "largest_spin_moment_within_a_sphere_μB": 6.59}, "structure": {"cell": {"a": 5.349, "c": 5.229}, "sites": [["Eu", "1a", 0, 0, 0], ["Sn", "1d", "1/3", "2/3", 0.5], ["Te", "1f", "2/3", "1/3", 0.5], ["O", "6l", 0.3803, 0.0163, 0.7109]], "relaxed_in": "r²SCAN", "starting_structure": "a calculated one from the Alexandria database"}, "ground_state": {"method": "r²SCAN", "program": "dft", "energy_above_hull_meV_per_atom": 55, "magnetic_order": "antiferromagnetic", "kind_of_order_is_decided_in_this_method": false}, "notes_on_the_results": {"notes": ["In the calculated order, spins are parallel out to 5.23 Å, and opposed in 2/3 of the Eu–Eu pairs at 5.35 Å and in 2/3 at 7.48 Å. The real crystal's pattern can be another.", "It isn't an altermagnet, since a translation takes one spin's atoms to the other's, which makes the two spins' bands the same at every k-point. None of the orders that were searched is one.", "The remaining notes are on the crystal's structure and ground state.", "The magnetic order is undecided, since the lowest states are too close to rank with confidence.", "r²SCAN puts europium's filled 4f states too high, which often closes a gap. In that functional the crystal's electrons nearly fill whole bands, so the real one may well be a semiconductor.", "Spin–orbit coupling takes the ground state's density of states at the Fermi level from 0.34 to 0.72 per eV per atom. So large a change may come from a sharp peak, and is then unreliable."]}}